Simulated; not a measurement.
{"formula": "CaCe2PuN4", "space_group": "Imma", "property": "magnetic ground state among collinear orders", "method": {"name": "r²SCAN", "program": "dft", "known_error": "On compounds of Ce, Yb and the actinides in our tests, it told rightly whether a magnet has a net moment or is an antiferromagnet in 29 of 41, and gave moments to 30 of 43 that have no magnetic order."}, "notes": ["The moments are spins alone, and a site's is that within a sphere whose radius is about 0.4 of its atom's shortest bond.", "A label such as Ce1 counts that element's sites, in the structure's order.", "The polarisation is averaged over about 0.1 eV.", "r²SCAN leaves the 4f electron of trivalent Ce at the Fermi level, which can make an insulator a metal. A partly filled 4f shell has several states in r²SCAN, and a calculation can end in one that is up to 0.1 eV per atom above the lowest.", "A partly filled 5f shell has several states in r²SCAN, and a calculation can end in one that is up to 0.1 eV per atom above the lowest, with another gap and another ranking of the magnetic orders. In our tests, r²SCAN's volumes for metals with moments on plutonium ran from 6% too small to 10% too large.", "The moments on plutonium are the spins alone, without the orbital moment, which opposes the spin and is usually as large or larger. The real moments on plutonium, and their order, may be quite different, and in many such metals they vanish. With five 5f electrons plutonium's real moment is about 1 μB at most, and with six it is zero, so a larger spin here doesn't mean a larger real moment.", "r²SCAN can give a metal moments that are too large, or that the real one lacks, and can choose the wrong order.", "The moment on Ce is the spin alone, without the orbital moment, which opposes the spin and is usually larger."], "caution": "Some of these results are doubtful; see the notes after them.", "values": {"magnetic_order": "ferromagnetic", "kind_of_order_is_decided_in_this_method": false, "net_moment_μB_per_formula_unit": 5.92, "magnetisation_T": 0.54, "site_moments_μB": {"Ce1": 0.3, "Ce2": 0.68, "Pu": 4.25, "N1": -0.12, "N2": -0.07}, "spin_polarisation_at_fermi_level_percent": 80, "list_of_orders": [{"order": "spins opposed in none of the Pu–Pu pairs at 3.56 Å, all at 6.15 Å and none of the Ce2–Pu pairs at 3.56 Å", "energy_meV_per_magnetic_atom": -30}, {"order": "parallel spins with another filling of the orbitals", "energy_meV_per_magnetic_atom": -24}, {"order": "spins opposed in none of the Pu–Pu pairs at 3.56 Å, none at 6.15 Å and all of the Ce2–Pu pairs at 3.56 Å", "energy_meV_per_magnetic_atom": -10.5}, {"order": "spins opposed in all of the Pu–Pu pairs at 3.56 Å, all at 6.15 Å and none of the Ce2–Pu pairs at 3.56 Å", "energy_meV_per_magnetic_atom": -7.6}, {"order": "parallel spins", "energy_meV_per_magnetic_atom": 0}]}, "structure": {"cell": {"a": 7.115, "b": 7.115, "c": 10.033}, "sites": [["Ca", "4a", 0, 0, 0], ["Ce", "4b", 0, 0, 0.5], ["Ce", "4c", 0.25, 0.25, 0.25], ["Pu", "4d", 0.25, 0.25, 0.75], ["N", "8h", 0, 0.0058, 0.7443], ["N", "8i", 0.2335, 0.25, 0.5021]], "relaxed_in": "r²SCAN", "starting_structure": "a calculated one from the Alexandria database"}, "ground_state": {"method": "r²SCAN", "program": "dft", "energy_above_hull_meV_per_atom": 22}, "notes_on_the_results": {"notes": ["By their coarse meshes of k-points, the list's energies can be several meV off.", "The magnetic order is undecided, since the states that were compared may fill their orbitals differently. The values are for the one that ends lowest.", "This is the lowest state found from 16 collinear starts. The list's distances and energies, per magnetic atom, are from rougher runs with fewer k-points, on the structure relaxed from parallel spins. With the two compared states relaxed and with the full k-points, the best other state lies 7.8 meV per magnetic atom higher. The list leaves out further states, from −5.2 up. The atoms that count as magnetic here are half of the Ce and all of the Pu.", "The rougher runs and the final ones disagree by far more than their k-points explain, so they probably reached different fillings of the orbitals. So the differences from parallel spins in the list aren't couplings of the spins, and the order is in doubt.", "It isn't a half-metal: the minority spin has a gap of 1.08 eV, but the Fermi level lies 0.24 eV above it. Spin–orbit coupling, which is left out, splits the 5f bands of plutonium, and DFT can miss strong correlation in them, so the real states at the Fermi level may be quite different.", "Its bands and formation energy have no values with spin–orbit coupling, since the further runs for that didn't find the crystal's magnetic state again.", "The sizes of their spin moments in μB with the coupling, and in brackets without it, are: Ce 0.30 to 0.68 (0.08 to 0.59), Pu 4.02 (4.26), net 5.70 (4.24) per formula unit."]}}